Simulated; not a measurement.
{"series": "Knocking atoms off bare TiN(100), then modified (N replaced by O: 2 in the cell, or 2.8 per nm²), along the normal", "what_changes": "the kicked atoms", "about": "These values are gathered from the members' own records, and the series may have further members that aren't given here. A pair of members is compared in the methods that have both. The methods disagree on it if two put it in opposite orders, each by more than any stated margin, and it's otherwise too close to tell if one is within that margin. Signs are counted likewise. A percentage is null where the mean size is within the margin. Agreement between methods doesn't show that they're right.", "quantities": [{"quantity": "the least kick that takes it off, in eV", "methods_and_checks": ["Molecular dynamics in r²SCAN in VASP, on few k-points, with each threshold found to within 3%. Where surfaces are compared, each has one site, chosen for its few bonds to the host, and beside a foreign atom if any is. It needn't be the easiest site. A group's atoms all get the same velocity, and the threshold for a recoil of just one of them could be quite different. A sample was searched again in other functionals. Three thresholds in r²SCAN were checked against electron-beam damage. A threshold's largest part is the energy to free an atom, which was checked by 24 elements' cohesive energies, without zero-point or spin–orbit terms. In r²SCAN those are a mean of 0.36 eV (6%) off, and the differences between elements 0.51 eV (25%), of which 94% have the right sign. The three thresholds meet the marks that were set beforehand, and those differences miss theirs, of 20%. Neither check has a surface of this sort, so it's unchecked."], "members": [{"member": "O from atom 62, with 5 bonds to Ti", "r²SCAN": 9.05}, {"member": "Ti from atom 48, with 5 bonds to N and O", "r²SCAN": 8.01}, {"member": "TiO from atom 48, with 8 bonds to N, O and Ti", "r²SCAN": 10.6}, {"member": "TiO₂ from atom 48, with 11 bonds to N and Ti", "r²SCAN": 15.9}]}, {"quantity": "the frozen removal energy, in eV", "methods_and_checks": ["In VASP, on few k-points. The energy to take the kicked atoms far away with every atom frozen, theirs and the slab's, as single points on the r²SCAN structure. The slab and the free atoms are each neutral, and each the lowest that a few starting spins led to. The other methods start from r²SCAN's electronic states, and only rVV10 has long-range dispersion. Nothing relaxes, so it's more than a desorption energy. It can't be measured."], "members": [{"member": "O from atom 62, with 5 bonds to Ti", "r²SCAN": 8.09, "r²SCAN+rVV10": 8.21, "PBEsol": 8.43, "RPBE": 7.38}, {"member": "Ti from atom 48, with 5 bonds to N and O", "r²SCAN": 8.21, "r²SCAN+rVV10": 8.52, "PBEsol": 9.69, "RPBE": 7.76}, {"member": "TiO from atom 48, with 8 bonds to N, O and Ti", "r²SCAN": 11.79, "r²SCAN+rVV10": 12.2, "PBEsol": 12.58, "RPBE": 10.2}, {"member": "TiO₂ from atom 48, with 11 bonds to N and Ti", "r²SCAN": 16.36, "r²SCAN+rVV10": 16.85, "PBEsol": 16.89, "RPBE": 13.99}], "agreement": {"margin": 0.1, "all methods": {"on_each_member's_sign": {"agree": 4, "disagree": 0}, "on_each_pair's_order": {"agree": 6, "disagree": 0}}, "r²SCAN+rVV10 against r²SCAN": {"on_each_member's_sign": {"agree": 4, "disagree": 0}, "on_each_pair's_order": {"agree": 6, "disagree": 0}, "mean_difference": 0.333, "mean_absolute_difference_as_percent_of_the_mean_size": 3.0, "mean_absolute_difference_in_changes_between_members_as_percent_of_their_mean_size": 4.3}, "PBEsol against r²SCAN": {"on_each_member's_sign": {"agree": 4, "disagree": 0}, "on_each_pair's_order": {"agree": 6, "disagree": 0}, "mean_difference": 0.785, "mean_absolute_difference_as_percent_of_the_mean_size": 7.1, "mean_absolute_difference_in_changes_between_members_as_percent_of_their_mean_size": 13.0}, "RPBE against r²SCAN": {"on_each_member's_sign": {"agree": 4, "disagree": 0}, "on_each_pair's_order": {"agree": 6, "disagree": 0}, "mean_difference": -1.28, "mean_absolute_difference_as_percent_of_the_mean_size": 11.5, "mean_absolute_difference_in_changes_between_members_as_percent_of_their_mean_size": 23.4}}}]}